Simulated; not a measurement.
{"formula": "Cs3Sc3SnS8", "space_group": "R-3m", "property": "relaxed structure and formation energy", "method": {"name": "r²SCAN+rVV10", "program": "dft"}, "notes": ["A learned potential took the relaxation's first steps, and DFT finished it. No distortion of lower symmetry was looked for, except any that an order of spins or orbitals brings, so the crystal may be unstable against one.", "The values with spin–orbit coupling rest on a further run, with no atom moved. All the others leave it out.", "The hull is built from a list of measured and predicted phases of these elements, in the same method. Most of those were relaxed by a learned potential and then loosely by DFT, which in a few left the potential's cell as it was.", "In our tests the cohesive energies of 22 transition metals missed by 0.4 eV per atom on average, and a compound carries its elements' errors in proportion.", "A label such as S1 counts that element's sites, in the structure's order.", "Our list of phases has no other structure of this formula, so none was compared."], "caution": "Some of these results are doubtful; see the notes after them.", "structure": {"cell": {"a": 7.587, "c": 24.308}, "sites": [["Cs", "9d", 0.5, 0, 0.5], ["Sc", "9e", 0.5, 0, 0], ["Sn", "3a", 0, 0, 0], ["S", "6c", 0, 0, 0.276], ["S", "18h", 0.1657, 0.8343, 0.058]], "relaxed_in": "r²SCAN+rVV10", "before_relaxation": {"source": "a calculated one from the Alexandria database", "space_group": "R-3m", "cell": {"a": 7.675, "c": 24.476}, "sites": [["Cs", "9d", 0.5, 0, 0.5], ["Sc", "9e", 0.5, 0, 0], ["Sn", "3a", 0, 0, 0], ["S", "6c", 0, 0, 0.2764], ["S", "18h", 0.1662, 0.8338, 0.0577]]}}, "values": {"formation_energy_eV_per_atom": -1.73, "energy_above_hull_meV_per_atom": 40, "cohesive_energy_eV_per_atom": 4.6, "band_gap_eV": 0.81, "gap_is_direct": true, "least_direct_gap_eV": 0.81, "density_g_per_cm3": 3.74, "volume_Å3_per_atom": 26.93, "magnetic_order": "none", "formation_energy_with_spin_orbit_eV_per_atom": -1.729, "band_gap_with_spin_orbit_eV": 0.78, "least_direct_gap_with_spin_orbit_eV": 0.78, "dimensions_of_bonding": 3, "is_polar": false, "nearest_neighbours_Å": {"Sn–S": 2.59, "Sc–S": 2.6, "Cs–S": 3.43}, "neighbours": {"Cs": "6 S (4 at 3.43 and 2 at 3.44 Å)", "Sc": "6 S (2 at 2.60 and 4 at 2.61 Å) [ScS₆ octahedron, angles 86 to 94°]", "Sn": "6 S at 2.59 Å [SnS₆ octahedron, angles 87 to 93°]", "S1": "3 Sc at 2.60 Å and 3 Cs at 3.44 Å", "S2": "1 Sn at 2.59 Å, 2 Sc at 2.61 Å and 2 Cs at 3.43 Å"}, "shortest_distances_of_other_pairs_Å": {"Cs–Cs": 3.79, "Sc–Sc": 3.79, "Sc–Sn": 3.79}, "lowest_mixture_of_other_formulas": [{"formula": "CsSc3S5", "space_group": "Pnma", "share_of_atoms": 0.6, "formation_energy_eV_per_atom": -2.177, "structure_is_from": "OQMD"}, {"formula": "Cs2SnS3", "space_group": "C2/m", "share_of_atoms": 0.4, "formation_energy_eV_per_atom": -1.16, "structure_is_by_analogy": true}], "energy_above_that_mixture_meV_per_atom": 40}, "notes_on_the_results": {"notes": ["Through its 6 S, Sc shares edges with 4 Sc and 2 Sn. Through its 6 S, Sn shares edges with 6 Sc. That count leaves out Cs.", "The formation energy is relative to bcc Cs, hcp Sc (ferromagnetic in r²SCAN+rVV10, unlike the real metal; the moments lower that metal by about 40 meV per Sc atom), grey Sn and orthorhombic S₈.", "No moments survive from a start with parallel spins.", "The band gap is direct, at Γ.", "At its size, the gap in r²SCAN+rVV10 is typically 20 to 40% too narrow, by our tests, and can be under half the real one."], "on_the_method": {"known_error": "On compounds with a large volume per atom in our tests, it missed measured formation enthalpies by 0.06 eV per atom and volumes by 1.7% on average. Its competing phases and elements may have used any of our builds. Put on one zero, their energies agreed within 0.13 meV per atom in nine of ten, but about one magnetic run in fifty ended in another state."}}, "run_times": {"relaxation_and_ground_state": ["The learned potential PET-MAD, first guess at the structure, which DFT may not use (15 atoms): 13 s on 4 vCPUs (AMD EPYC).", "r²SCAN+rVV10 single point, 4 runs (15 atoms): from 10 s (128 k-points) to 20 s (100 k-points) on 4 vCPUs (Intel Xeon), summing to 62 s.", "r²SCAN+rVV10 relaxation (15 atoms, 4×4×4 k-mesh, 5 steps): 12 s on 16 vCPUs (Intel Xeon).", "r²SCAN+rVV10 single point with band energies (15 atoms, 4×4×4 k-mesh, bands at 50 k-points): 26 s on 16 vCPUs (Intel Xeon).", "r²SCAN+rVV10 single point with band energies (15 atoms, 4×4×4 k-mesh, bands at 3 k-points): 13 s on 4 vCPUs (Intel Xeon).", "r²SCAN+rVV10+SOC single point with band energies (15 atoms, 36 k-points, bands at 8 k-points): 13 s on 16 vCPUs (Intel Xeon).", "Together these used 19 vCPU-minutes."]}}